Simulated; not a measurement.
{"formula": "CeAsSe", "space_group": "Pnma", "property": "a calculation that gave no result", "of": {"calculation": "relaxation and ground state"}, "method": {"name": "r²SCAN", "program": "dft"}, "structure": {"cell": {"a": 5.797, "b": 5.766, "c": 17.82}, "sites": [["Ce", "4c", 0.0111, 0.25, 0.137], ["Ce", "4c", 0.4883, 0.25, 0.8562], ["As", "8d", 0.2164, 0.0308, 0.5017], ["Se", "4c", 0.0098, 0.25, 0.3118], ["Se", "4c", 0.4909, 0.25, 0.6833]], "relaxed_in": null, "starting_structure": "a measured one from the Crystallography Open Database"}, "notes_on_the_results": {"notes": ["It was stopped before it finished."]}, "run_times": {"relaxation_and_ground_state": ["r²SCAN single point, 2 runs (24 atoms, 18 k-points, spin-polarised): 8.5 to 10 min each on 4 vCPUs (AMD EPYC).", "r²SCAN single point, 51 runs (spin-polarised, light settings): from 2.5 min (24 atoms, 48 k-points) to 63 min (48 atoms, 24 k-points) on 16 vCPUs, summing to 19 h.", "r²SCAN single point, 9 runs (spin-polarised): from 6.2 min (48 atoms, 24 k-points, light settings) to 2.1 h (48 atoms, 72 k-points) on 32 vCPUs, summing to 6.5 h.", "r²SCAN relaxation, with its SCF unconverged, 10 runs (spin-polarised): from 5.0 min (24 atoms, 32 k-points) to 25 min (24 atoms, 144 k-points) on 16 vCPUs, summing to 2.6 h.", "r²SCAN relaxation, 3 runs (24 atoms, spin-polarised): from 7.3 min (80 k-points, 4 steps) to 34 min (80 k-points, 13 steps) on 16 vCPUs (AMD EPYC), summing to 65 min.", "r²SCAN relaxation, 7 runs (spin-polarised): from 42 min to 1.9 h (both of those: 24 atoms, 144 k-points, 4 steps) on 32 vCPUs, summing to 9.2 h.", "r²SCAN single point (24 atoms, 48 k-points, light settings): 33 s on 4 vCPUs (AMD EPYC).", "r²SCAN single point, 2 runs (48 atoms, 36 k-points, spin-polarised, light settings): 1.8 to 2.3 min each on 16 vCPUs (AMD EPYC).", "r²SCAN single point, with its SCF unconverged, 12 runs (spin-polarised): from 4.7 min (24 atoms, 48 k-points, light settings) to 72 min (48 atoms, 72 k-points) on 16 vCPUs, summing to 4.0 h.", "r²SCAN single point, stopped by an error (24 atoms, 48 k-points, spin-polarised, light settings): 8.5 min on 16 vCPUs (AMD EPYC).", "r²SCAN single point, out of memory (48 atoms, 72 k-points, spin-polarised): 2 s on 32 vCPUs (Intel Xeon).", "Together these used 939 vCPU-hours."]}}